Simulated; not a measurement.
{"formula": "Rh3Te4", "space_group": "C2/m", "property": "surface energy and work function", "of": {"face": "(2 0 -1)", "termination": "Te, with Rh at 0.24 Å, Te at 0.46 Å and Rh at 1.66 Å beneath it as cut"}, "method": {"name": "r²SCAN on a slab", "program": "dft", "known_error": "In our r²SCAN tests, work functions were 0.2 eV too low on average and up to 0.7 (37 faces of 16 crystals), and five elements' mean surface energies within 21% of measurement; compounds' are untested."}, "notes": ["The surface stress is rough: in our test on one face of a metal, it went from 0.8 to 1.9 N/m with the mesh and the thickness.", "The cut breaks 7.4 Rh–Te (2.69 Å) bonds per nm², for the two new faces together.", "The slab is bare and stoichiometric. A learned potential (PET-OMat) chose its cut and starting positions, from which r²SCAN relaxed it. A reconstruction may have been missed, and no other thickness was tried.", "The values leave out spin–orbit coupling."], "caution": "Some of these results are doubtful; see the notes after them.", "values": {"surface_energy_J_per_m2": 0.33, "work_function_eV": 4.71, "tensile_surface_stress_averaged_over_directions_N_per_m": 1.2, "outer_atoms_move_out_from_slab_middle_A": {"Te": -0.02}}, "structure": {"cell": {"a": 13.037, "b": 3.973, "c": 6.873, "beta": 119.13}, "sites": [["Rh", "2a", 0, 0, 0], ["Rh", "4i", 0.2648, 0, 0.2817], ["Te", "4i", 0.1217, 0, 0.4532], ["Te", "4i", 0.3661, 0, 0.021]], "relaxed_in": "r²SCAN", "starting_structure": "a calculated one from the Materials Project", "slab": {"atoms": 21, "thickness_A": 17.3, "surface_cell": {"a": 3.97, "b": 7.08, "gamma": 73.7}}}, "ground_state": {"method": "r²SCAN", "program": "dft", "energy_above_hull_meV_per_atom": 0, "magnetic_order": "none"}, "notes_on_the_results": {"notes": ["The atoms of so soft a crystal can stay where the learned potential left them, with forces under the limit, so the outer atoms' moves are unsure."]}, "run_times": {"this_property": ["The learned potential PET-OMat, first guess at the structure, which DFT may not use (7 atoms): 9 s on 4 vCPUs (AMD EPYC).", "The learned potential PET-OMat, screening and relaxations of candidate slabs, 3 runs (at most 112 atoms): from 43 s (1 face) to 4.6 min (16 faces) on 16 vCPUs (AMD EPYC), summing to 6.2 min.", "r²SCAN relaxation in a fixed cell, 5 runs (cell with vacuum): from 51 s (21 atoms, 60 k-points, 4 steps) to 2.5 min (42 atoms, 30 k-points, 8 steps) on 16 vCPUs (AMD EPYC), summing to 7.8 min.", "r²SCAN single point, 10 runs: from 26 s (7 atoms, 1,232 k-points) to 97 s (42 atoms, 70 k-points, cell with vacuum) on 16 vCPUs (AMD EPYC), summing to 9.0 min.", "Together these used 6.1 vCPU-hours.", "These runs were for 5 cuts of its faces together."]}}